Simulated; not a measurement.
{"formula": "Ti4InC2Sb", "space_group": "P-6m2", "property": "optical response and colour of a metal", "method": {"name": "r²SCAN", "program": "dft", "known_error": "In our tests on 21 metals, its reflectance near 633 nm missed the measured one by 4 percentage points in the median, but by 19 to 28 in copper, TiN and AuAl₂, and in an earlier test by 38 in VN."}, "notes": ["The spectrum is that of independent particles, without local fields or spin–orbit coupling. The free electrons' damping isn't calculated, but taken as 0.1 eV. The transitions between bands are smeared by 0.1 eV, and their lifetimes, which would smooth peaks and dips, are left out.", "A reflectance is a flat surface's at normal incidence, and the colour is that of its mirror reflection in daylight. They and ε are means over polarisations. The film is free-standing and has that mean ε, and the sunlight is AM1.5G. The sphere is far smaller than the wavelength, and a value for a range is a mean over photon energy. The dip is the lowest clear local minimum from 390 to 750 nm, and its place is only rough.", "The lowest plasmon is taken as the first energy at which ε₁ rises through zero with an ε₂ under 2, or under 5 if that zero is sharp. The strongest peak of energy loss can lie far higher. Over 8 eV ε₁ often grazes zero, so the plasmon can be many eV wide, and another zero could have counted. Its energy hasn't been tested against measurement."], "structure": {"cell": {"a": 3.179, "c": 13.693}, "sites": [["Ti", "2g", 0, 0, 0.3364], ["Ti", "2h", "1/3", "2/3", 0.1759], ["In", "1a", 0, 0, 0], ["C", "2i", "2/3", "1/3", 0.2554], ["Sb", "1d", "1/3", "2/3", 0.5]], "relaxed_in": "r²SCAN", "starting_structure": "a calculated one from the Open Quantum Materials Database"}, "values": {"unscreened_plasma_energy_of_free_electrons_eV": 3.85, "least_unscreened_plasma_energy_over_polarisations_eV": 1.9, "polarisation_of_plasmon_and_onset": "across c", "lowest_plasmon_eV": 16.1, "interband_onset_eV": null, "reflectance_percent": {"450 nm": 41, "550 nm": 49, "633 nm": 56, "650 nm": 57}, "permittivity_at_633_nm": {"ε1": -3.0, "ε2": 18}, "dip_in_reflectance": {"wavelength_nm": 420, "reflectance_percent": 38}, "interband_ε2": {"0.5 eV": 71, "0.75 eV": 43, "1 eV": 33, "1.25 eV": 26, "1.5 eV": 25, "2 eV": 17, "3 eV": 11, "5 eV": 11}, "plasmonic_quality_−ε1/ε2_at_633_nm": 0.16, "colour_CIELAB": {"L*": 76, "a*": 2, "b*": 10, "C*": 10}, "sunlight_absorbed_by_an_opaque_piece_percent": 44, "daylight_through_a_10_nm_film_percent": 30, "width_of_hyperbolic_range_eV": 0.0, "absorption_of_a_small_sphere_in_water_um2_per_um3": {"400 to 700 nm": 16, "700 to 1350 nm": 5.1}, "mean_interband_ε2_from_800_to_2500_nm": 37}, "ground_state": {"method": "r²SCAN", "program": "dft", "energy_above_hull_meV_per_atom": 33, "magnetic_order": "none"}, "notes_on_the_results": {"notes": ["The free electrons' plasma energy is 3.85 eV (4.5 across c and 1.9 along c). The plasmon is given for light polarised across c, where the crystal conducts best. That polarisation's ε₁ first rises through zero at 2.36 eV, but with an ε₂ of 13 that is too damped to count as a plasmon. The lowest zero that is sharp, or has little loss, is the plasmon at 16.10 eV.", "Up to 8 eV, the mean ε₂ of the transitions between bands has a local peak of 16 at 3.4 eV. For light polarised across c, the ε₂ of the transitions between bands is already over 1 at 0.3 eV, the lowest energy that is looked at, so no onset is given. A clear window, in which it stays under 1 just above the plasmon, is looked for only where the plasmon lies under 5 eV.", "At 633 nm, by axis, ε is −5.6 + 18i across c and 2.1 + 18i along c. Depending on the polarisation, it reflects 59% across c and 50% along c, a contrast of 8 points by the unrounded values.", "Between 0.5 and 5 eV, a small sphere of it in water absorbs with its most prominent peak at 2.76 eV, where its cross-section for each volume is 21 μm² per μm³ and ε is 3.0 + 9.2i for the polarisation that absorbs most. By 5 eV that cross-section has risen further, to 48. The sphere's plasmon needs ε₁ near −3.5 and a small ε₂.", "From 0.3 eV, the lowest energy that is looked at, to 2.24 eV, ε₁ is negative for one polarisation and positive for another, and that is the widest of several such stretches. But to count as hyperbolic it has to be larger in size than ε₂ in both, and no such range is 0.05 eV wide. Within that stretch it comes nearest at 0.80 eV, where ε is −24 + 46i across c and 9.7 + 38i along c."]}, "run_times": {"this_property": ["r²SCAN single point with independent-particle optics (8 atoms, 784 k-points, 100 bands, k·p interpolation between the k-points): 83 s on 4 vCPUs (AMD EPYC)."]}}